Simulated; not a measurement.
{"formula": "SrPdAlSi2", "space_group": "I-4m2", "property": "optical response and colour of a metal", "method": {"name": "r²SCAN", "program": "dft", "known_error": "In our tests on 21 metals, its reflectance near 633 nm missed the measured one by 4 percentage points in the median, but by 19 to 28 in copper, TiN and AuAl₂, and in an earlier test by 38 in VN."}, "notes": ["The spectrum is that of independent particles, without local fields or spin–orbit coupling. The free electrons' damping isn't calculated, but taken as 0.1 eV. The transitions between bands are smeared by 0.1 eV, and their lifetimes, which would smooth peaks and dips, are left out.", "A reflectance is a flat surface's at normal incidence, and the colour is that of its mirror reflection in daylight. They and ε are means over polarisations. The film is free-standing and has that mean ε, and the sunlight is AM1.5G. The sphere is far smaller than the wavelength, and a value for a range is a mean over photon energy. The dip is the lowest clear local minimum from 390 to 750 nm, and its place is only rough.", "The lowest plasmon is taken as the first energy at which ε₁ rises through zero with an ε₂ under 2, or under 5 if that zero is sharp. The strongest peak of energy loss can lie far higher. Over 8 eV ε₁ often grazes zero, so the plasmon can be many eV wide, and another zero could have counted. Its energy hasn't been tested against measurement."], "values": {"unscreened_plasma_energy_of_free_electrons_eV": 4.43, "least_unscreened_plasma_energy_over_polarisations_eV": 3.67, "polarisation_of_plasmon_and_onset": "across c", "lowest_plasmon_eV": 14.98, "interband_onset_eV": 0.35, "reflectance_percent": {"450 nm": 48, "550 nm": 42, "633 nm": 42, "650 nm": 43}, "permittivity_at_633_nm": {"ε1": 5.0, "ε2": 15}, "dip_in_reflectance": {"wavelength_nm": 590, "reflectance_percent": 41}, "interband_ε2": {"0.5 eV": 6.6, "0.75 eV": 13, "1 eV": 14, "1.25 eV": 14, "1.5 eV": 13, "2 eV": 15, "3 eV": 17, "5 eV": 7.9}, "colour_CIELAB": {"L*": 72, "a*": 0, "b*": -6, "C*": 6}, "sunlight_absorbed_by_an_opaque_piece_percent": 51, "daylight_through_a_10_nm_film_percent": 30, "width_of_hyperbolic_range_eV": 0.0, "absorption_of_a_small_sphere_in_water_um2_per_um3": {"400 to 700 nm": 12, "700 to 1350 nm": 7.6}, "mean_interband_ε2_from_800_to_2500_nm": 13}, "structure": {"cell": {"a": 4.199, "c": 10.58}, "sites": [["Sr", "2a", 0, 0, 0], ["Pd", "2c", 0, 0.5, 0.25], ["Al", "2d", 0, 0.5, 0.75], ["Si", "4e", 0, 0, 0.3846]], "relaxed_in": "r²SCAN", "starting_structure": "a calculated one from the Alexandria database"}, "ground_state": {"method": "r²SCAN", "program": "dft", "energy_above_hull_meV_per_atom": 9, "magnetic_order": "none"}, "notes_on_the_results": {"notes": ["The free electrons' plasma energy is 4.43 eV (4.8 across c and 3.7 along c). The plasmon is given for light polarised across c, where the crystal conducts best. That polarisation's ε₁ first rises through zero at 1.43 eV, but with an ε₂ of 10 that is too damped to count as a plasmon. The lowest zero that is sharp, or has little loss, is the plasmon at 14.98 eV.", "Up to 8 eV, the mean ε₂ of the transitions between bands has local peaks of 15 at 1.1 eV, 17 at 1.8 eV and 17 at 2.6 eV. For light polarised across c, the ε₂ of the transitions between bands first reaches 1 at 0.35 eV. A clear window, in which it stays under 1 just above the plasmon, is looked for only where the plasmon lies under 5 eV.", "At 633 nm, by axis, ε is 5.4 + 9.3i across c and 4.4 + 28i along c. Depending on the polarisation, it reflects 35% across c and 57% along c, a contrast of 22 points.", "Between 0.5 and 5 eV, a small sphere of it in water absorbs with its most prominent peak at 1.40 eV, where its cross-section for each volume is 10 μm² per μm³ and ε is −0.77 + 10i for the polarisation that absorbs most. By 5 eV that cross-section has risen further, to 60. The sphere's plasmon needs ε₁ near −3.5 and a small ε₂.", "From 0.69 eV to 1.42 eV, ε₁ is negative for one polarisation and positive for another, and that is the widest of several such stretches. But to count as hyperbolic it has to be larger in size than ε₂ in both, and no such range is 0.05 eV wide. Within that stretch it comes nearest at 0.77 eV, where ε is −18 + 22i across c and 6.3 + 7.1i along c."]}, "run_times": {"this_property": ["r²SCAN single point with independent-particle optics (5 atoms, 800 k-points, 400-point k-mesh for the optics, 58 bands, k·p interpolation between the k-points): 39 s on 4 vCPUs (AMD EPYC)."]}}